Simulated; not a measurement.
{"formula": "Zr3Ni4Bi2Sb2", "space_group": "I-42m", "property": "band gap under pressure", "method": {"name": "r²SCAN, from cells of slightly less and more volume with the shape and atoms relaxed, at 0 K", "program": "dft", "known_error": "In our tests of r²SCAN on nine mostly stiff crystals without moments, the gap's dE/d ln V was on average 1.0 eV from the measured one and its dE/dP 7 meV per GPa, though a soft crystal's error per GPa can be many times that."}, "notes": ["The slopes leave out spin–orbit coupling, which can change them."], "caution": "Some of these results are doubtful; see the notes after them.", "values": {"gap_slope_with_pressure_meV_per_GPa": -1.5, "gap_slope_with_log_volume_eV": 0.17, "least_direct_gap_slope_with_log_volume_eV": -0.13, "hydrostatic_bulk_modulus_GPa": 111}, "structure": {"cell": {"a": 6.155, "c": 12.026}, "sites": [["Zr", "2a", 0, 0, 0], ["Zr", "4d", 0, 0.5, 0.25], ["Ni", "8i", 0.2365, 0.2365, 0.1256], ["Bi", "4e", 0, 0, 0.2686], ["Sb", "4c", 0, 0.5, 0]], "relaxed_in": "r²SCAN", "starting_structure": "a calculated one from the Open Quantum Materials Database"}, "ground_state": {"method": "r²SCAN", "program": "dft", "energy_above_hull_meV_per_atom": 20, "band_gap_eV": 0.71, "band_gap_with_spin_orbit_eV": 0.66, "magnetic_order": "none"}, "notes_on_the_results": {"notes": ["With 2% less and more volume (steps of 0.02 in ln V), and the shape and atoms relaxed, the pressure changes by +2.33 and −2.12 GPa, which is a bulk modulus of 111 GPa. Each 1% of volume changes a by 0.33% and c by 0.34%.", "The r²SCAN gap changes by −3 meV when squeezed and by +3 meV when stretched, so dE/d ln V is 0.17 eV and dE/dP is −1.5 meV per GPa.", "The least direct gap changes by +2 meV when squeezed and by −3 meV when stretched, so its dE/d ln V is −0.13 eV and its dE/dP is 1.2 meV per GPa.", "A slope of under 1 eV in the volume is within the method's error, so even its sign is unsure.", "The remaining notes are on the crystal's structure and ground state.", "The crystal lies 20 meV per atom above another structure of this formula, one from OQMD in space group I-42m too but with its atoms arranged differently.", "Without spin–orbit coupling, a narrow gap in r²SCAN of a compound of Sb, Te, Hg or Tl can be too wide as well as too narrow."]}, "run_times": {"this_property": ["r²SCAN relaxation in a fixed cell, 5 runs (11 atoms, 200 k-points): from 9 s (1 step) to 17 s (4 steps) on 16 vCPUs (AMD EPYC), summing to 70 s.", "r²SCAN single point with band energies, 3 runs (11 atoms, 5×5×5 k-mesh, bands at 33 k-points): 24 to 27 s each on 4 vCPUs (AMD EPYC), summing to 76 s.", "Together these used 24 vCPU-minutes."]}}